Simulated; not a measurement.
{"formula": "AlSb", "crystal": "AlSb", "space_group": "F-43m", "property": "how much a point defect lowers the lattice thermal conductivity", "of": {"defect": "Si between the atoms", "charge": 2, "unpaired_electrons": 0, "masses_amu": {"Si": 28.1}, "1e20_per_cm3_as_percent_of_the_atoms": 0.3}, "series": ["Defects between the atoms in AlSb, at a charge of +2, as scatterers of heat", "Si between the atoms in AlSb, at each charge, as a scatterer of heat", "Si between the atoms in different crystals, at a charge of +2, as a scatterer of heat"], "method": {"programs": "VASP 6.6.1 for the forces, phono3py 4.13 for three-phonon scattering and the Boltzmann equation, FourPhonon 1.3 for four-phonon scattering, and our own scripts for the sum over the three lowest branches, isotope scattering (by Tamura's formula), relaxations, force constants and T-matrix", "steps": ["The defect's spin and starting structure were taken from a separate search of ours in VASP, among several structures. By that search's energies in r²SCAN+rVV10, set against HSE06's band edges, this is its stable charge for Fermi levels from 0 to 0.78 eV above the valence-band top, in a gap of 1.76 eV.", "It was relaxed in r²SCAN in supercells of 64 and 216 sites, and from r²SCAN's structure in HSE06 and in PBEsol in 64, each at that method's own lattice constants, in a uniform background charge. Since one k-point can distort a defect in the small supercell, r²SCAN relaxed it there with 4 symmetric ones, and the force that one alone then leaves was taken out of the other two methods' relaxations. Its distances and stretching constants are given for the large supercell in r²SCAN, and for the small one in the other two.", "In each of those, force constants were calculated for the guest and its first neighbours, and for any far-moved or spin-bearing atoms and their neighbours, by moves of ±0.02 Å, with symmetry used for equivalent atoms. HSE06 and PBEsol take the change from the small supercell to the large one from r²SCAN. Further out, to about 12 Å, the change in the force constants comes from the defect's strain and the pure crystal's third-order constants.", "Each phonon's rate of scattering is the T-matrix's, which holds to all orders for one defect in an endless crystal (after Mingo and others, 2010). It's averaged over the defect's orientations, multiplied by the concentration, and added to the phonon's other rates. A rate that is given for a frequency is a weighted mean over the phonons within about 12% of it, each scaled to it as the fourth power (or within about 20% and as the square, for the pure crystal's). So near a sharp resonance it can be far from the rate at that very frequency. Mass and bonds interfere, so their separate parts don't add up to the whole. A resonance here is a frequency at which one scattering channel's phase shift rises through an odd multiple of π/2, where that channel scatters as strongly as it can. It may be sharp or very broad, and is counted only if the shift goes on by at least 0.1π before it falls back. The shifts are found with the crystal's spectrum smoothed over about 0.2% of its highest frequency, so a resonance that needs a sharper feature of that spectrum, such as a flat band's edge, isn't counted. In 200 tests on coarser grids of frequencies and wavevectors, 96% gave the same result within 3%. In the others the lowest resonance moved by up to 60%, or was found on only one grid.", "The pure crystal was relaxed in each method, at 0 K and with no thermal expansion. HSE06's was relaxed in r²SCAN with the hybrid's change in the forces and stress added, as found in a supercell of 64 atoms.", "Its harmonic force constants come from moving each atom by ±0.02 Å, in r²SCAN in a supercell of 216 atoms. HSE06's and PBEsol's are those, plus the method's own difference from r²SCAN in 64 atoms. Each supercell has one k-point, away from Γ, and a cutoff of 420 eV. The dipoles' long-range part has VASP's Born charges in PBEsol, and the electronic permittivity in r²SCAN from our DFT code. It's multiplied by 1.05 in HSE06 and 0.91 in PBEsol, as fitted to their distant force constants.", "Its third- and fourth-order constants were fitted to the forces in small, randomly shaken supercells, in r²SCAN and in PBEsol. HSE06 has no fit of its own. It takes r²SCAN's, with the third order multiplied by 1.04, the ratio of the two methods' cubic forces in one shaken supercell.", "The conductivity is the lattice's alone, with three-phonon, four-phonon and natural isotope scattering, and is a mean over directions unless one is named. Relaxation times were summed over a mesh of 29,791 wavevectors, except in the three lowest branches, which our own script summed over 6,000 distinct ones that crowd towards Γ. There the three- and four-phonon rates are interpolated, with the three-phonon ones near Γ calculated on meshes two and four times as fine. For longer waves than were calculated, both are taken to fall as the square of the frequency. What the full solution of the Boltzmann equation adds to the relaxation times' result was taken from a mesh of 9,261 wavevectors, and the tunnelling between branches was added."], "known_error": "This method missed our pass mark against measurements at 300 K. For 11 impurities that give few free carriers, r²SCAN's added thermal resistivity is typically off by a factor of 1.6, either way, where the mark was 1.5. The worst three are off by 2.5 to 3, and the conductivity itself typically by 22%. Of 21 pairs of their samples that differ clearly, 15 are in the right order. A twelfth impurity gave no result. No interstitial is in that check. It's much worse for dopants that give free carriers. For five in Si, 3C-SiC and GaN, the measured added resistivity is typically four times r²SCAN's, and can be far more, probably because the carriers' own scattering is left out. So these values aren't those of a crystal with that many free carriers. The change in the force constants is cut off beyond the nearest atoms, in every method alike. Against r²SCAN's own forces for a frozen sound wave, on ten dopants, that put the bonds' part of the scattering off by about 10% in the middle of the acoustic band, and by a typical factor of 1.5 (2.7 at worst) at the lowest frequencies tested, either way. Against published calculations of 12 defects, r²SCAN's added resistivity is within 40% for nine. For three shallow dopants it's about two to four times smaller than theirs, which we haven't explained."}, "results": {"r²SCAN": {"mean_conductivity_at_300_K_without_free_carriers_W_per_m_K": {"pure": 62.6, "1e17 per cm³": 62.4, "1e18 per cm³": 60.3, "1e19 per cm³": 48.8, "1e20 per cm³": 26.0, "1e21 per cm³": 11.1}, "defects_per_cm3_that_lower_it_by": {"a tenth": 3.3e+18, "half": 5.8e+19}, "with_1e20_defects_per_cm3": {"fall_at_300_K_percent": 58, "added_thermal_resistivity_at_300_K_m_K_per_kW": 22, "conductivity_at_300_K_with_part_of_the_scattering_W_per_m_K": {"the change of the bonds alone, as if the guest had no mass": 28.1}, "other_conductivities_W_per_m_K": {"at 200 K": {"pure": 104, "with_defects": 36.4}, "at 400 K": {"pure": 42.9, "with_defects": 20.6}, "at 600 K": {"pure": 25.1, "with_defects": 14.7}, "with boundaries that limit free paths to 20 nm, at 300 K": {"pure": 6.33, "with_defects": 4.11}, "with boundaries that limit free paths to 100 nm, at 300 K": {"pure": 17.9, "with_defects": 8.18}, "with boundaries that limit free paths to 1000 nm, at 300 K": {"pure": 42.6, "with_defects": 15.4}}, "below_which_half_of_the_heat_is_carried_by_relaxation_times_at_300_K": {"frequency_THz": {"pure": 1.9}, "free_path_nm": {"pure": 350}}, "mean_scattering_rates_of_phonons_at_300_K_per_ns": {"0.5 THz": {"by_the_defects": 0.044, "by_their_bonds_alone": 0.037, "in_the_pure_crystal": 1.5}, "1 THz": {"by_the_defects": 1.5, "by_their_bonds_alone": 0.98, "in_the_pure_crystal": 2.8}, "1.5 THz": {"by_the_defects": 90, "by_their_bonds_alone": 51, "in_the_pure_crystal": 8.6}, "2 THz": {"by_the_defects": 63, "by_their_bonds_alone": 55, "in_the_pure_crystal": 19}, "3 THz": {"by_the_defects": 89, "by_their_bonds_alone": 53, "in_the_pure_crystal": 14}}}, "lowest_resonance": {"frequency_THz": 3.1}, "the_guest's_neighbours": [{"to": "4 Al", "distance_Å": 2.79, "stretching_constant_eV_per_Å2": 1.8}, {"to": "6 Sb", "distance_Å": 3.11, "stretching_constant_eV_per_Å2": 0.6}], "principal_stiffnesses_against_moving_that_atom_alone_eV_per_Å2": {"Si": [2.5, 2.5, 2.5]}}, "PBEsol": {"mean_conductivity_at_300_K_without_free_carriers_W_per_m_K": {"pure": 40.7, "1e17 per cm³": 40.6, "1e18 per cm³": 40.2, "1e19 per cm³": 36.5, "1e20 per cm³": 23.3, "1e21 per cm³": 10.3}, "defects_per_cm3_that_lower_it_by": {"a tenth": 9.6e+18, "half": 1.5e+20}, "with_1e20_defects_per_cm3": {"fall_at_300_K_percent": 43, "added_thermal_resistivity_at_300_K_m_K_per_kW": 18, "conductivity_at_300_K_with_part_of_the_scattering_W_per_m_K": {"the change of the bonds alone, as if the guest had no mass": 24.9}, "other_conductivities_W_per_m_K": {"at 200 K": {"pure": 68.7, "with_defects": 33.5}, "at 400 K": {"pure": 28.0, "with_defects": 17.9}, "at 600 K": {"pure": 16.6, "with_defects": 12.2}, "with boundaries that limit free paths to 20 nm, at 300 K": {"pure": 5.02, "with_defects": 3.48}, "with boundaries that limit free paths to 100 nm, at 300 K": {"pure": 12.2, "with_defects": 6.73}, "with boundaries that limit free paths to 1000 nm, at 300 K": {"pure": 25.9, "with_defects": 13.2}}, "below_which_half_of_the_heat_is_carried_by_relaxation_times_at_300_K": {"frequency_THz": {"pure": 1.3}, "free_path_nm": {"pure": 400}}, "mean_scattering_rates_of_phonons_at_300_K_per_ns": {"0.5 THz": {"by_the_defects": 0.064, "by_their_bonds_alone": 0.056, "in_the_pure_crystal": 1.7}, "1 THz": {"by_the_defects": 2.4, "by_their_bonds_alone": 1.8, "in_the_pure_crystal": 3.1}, "1.5 THz": {"by_the_defects": 74, "by_their_bonds_alone": 63, "in_the_pure_crystal": 17}, "2 THz": {"by_the_defects": 57, "by_their_bonds_alone": 55, "in_the_pure_crystal": 35}, "3 THz": {"by_the_defects": 110, "by_their_bonds_alone": 45, "in_the_pure_crystal": 35}}}, "lowest_resonance": {"frequency_THz": 3.2}, "the_guest's_neighbours": [{"to": "4 Al", "distance_Å": 2.8, "stretching_constant_eV_per_Å2": 1.9}, {"to": "6 Sb", "distance_Å": 3.08, "stretching_constant_eV_per_Å2": 0.7}], "principal_stiffnesses_against_moving_that_atom_alone_eV_per_Å2": {"Si": [2.8, 2.8, 2.8]}}}, "structure": {"host": {"cell_in_Å": {"r²SCAN": {"a": 6.184}, "PBEsol": {"a": 6.169}}, "sites_in_r²SCAN": [["Al", "4a", 0.0, 0.0, 0.0], ["Sb", "4c", 0.25, 0.25, 0.25]], "starting_structure": "a measured one from the Crystallography Open Database"}, "the_guest's_place_in_r²SCAN_as_fractions_of_the_cell": [0.25, 0.25, 0.75], "nearby_atoms_in_r²SCAN_in_Å_from_the_guest_with_x_along_a_and_y_in_the_plane_of_a_and_b": [["Si", 0.0, 0.0, 0.0], ["Al", -1.61, -1.61, 1.61], ["Al", 1.61, 1.61, 1.61], ["Al", -1.61, 1.61, -1.61], ["Al", 1.61, -1.61, -1.61], ["Sb", 0.0, 0.0, 3.11], ["Sb", -3.11, 0.0, 0.0], ["Sb", 0.0, 3.11, 0.0], ["Sb", 0.0, -3.11, 0.0], ["Sb", 3.11, 0.0, 0.0], ["Sb", 0.0, 0.0, -3.11]]}, "notes": {"on all the methods": ["These values are for this defect alone, spread at random, with no clusters or precipitates. The higher concentrations may be far more than the crystal can dissolve.", "A charged defect comes with free carriers or with other defects that balance its charge, and their own scattering is left out, as is any heat that carriers conduct. For a shallow dopant, the free carriers can scatter more than the dopant does.", "The charge's pull on the ions is included only within the supercell. In 16 tests in r²SCAN, carrying it on to 11 Å by Coulomb's law typically raised the added resistivity by about 10% (from −4 to +21%), so it's probably a little low here, unless other charges screen that pull. The rates at the lowest frequencies typically rose by half, and at most nearly threefold, while some others fell. In 56 more tests it moved the lowest resonance by over 10% in about a tenth, and at most by a factor of two.", "Spin–orbit coupling is left out.", "In r²SCAN, the added resistivity at 1e20 per cm³ changes by 0.87% without the finest mesh of wavevectors, by relaxation times.", "The pure crystal's own force constants and scattering rates were calculated once beforehand, in 218 core-hours, which the runs below leave out.", "VASP prints its BRMIX warning once in a charged cell's first, rough run, since that starts from neutral atoms' density. That one is harmless."], "on r²SCAN": ["Left free, it lost some of the symmetry of r²SCAN's structure in the small supercell, but gained only 3 meV by that. The single k-point lacks that symmetry too and is the likely cause, so it was relaxed again with the symmetry held, and that is the structure used."], "on HSE06": ["Left free, it lost some of the symmetry of r²SCAN's structure in the small supercell, but gained under 1 meV by that. The single k-point lacks that symmetry too and is the likely cause, so it was relaxed again with the symmetry held, and that is the structure used."], "on PBEsol": ["Left free, it lost some of the symmetry of r²SCAN's structure in the small supercell, but gained only 3 meV by that. The single k-point lacks that symmetry too and is the likely cause, so it was relaxed again with the symmetry held, and that is the structure used."]}, "run_times": ["r²SCAN relaxation in VASP, 8 runs (65 to 217 atoms): 496 to 1,716 s each on 32 vCPUs (AMD EPYC, Intel Xeon).", "r²SCAN relaxation in VASP (65 atoms): 78 s on 16 vCPUs (AMD EPYC).", "r²SCAN force constants in VASP (65 atoms): 609 s on 16 vCPUs (Intel Xeon).", "the change in the force constants, and the supercell's stability, 4 runs: 2 to 3 s each on 4 vCPUs (AMD EPYC, Intel Xeon).", "r²SCAN force constants in VASP, 3 runs (217 atoms): 1,014 to 2,434 s each on 32 vCPUs (AMD EPYC, Intel Xeon).", "the T-matrix, and the Boltzmann equation in phono3py, 3 runs: 266 to 466 s each on 16 vCPUs (AMD EPYC, Intel Xeon).", "the scattering's phase shifts, for any resonances, 3 runs: 50 to 80 s each on 16 vCPUs (AMD EPYC, Intel Xeon).", "HSE06 relaxation in VASP, 2 runs (65 atoms): 488 to 1,087 s each on 16 vCPUs (AMD EPYC, Intel Xeon).", "HSE06 force constants in VASP (65 atoms): 1,741 s on 16 vCPUs (AMD EPYC).", "PBEsol relaxation in VASP, 2 runs (65 atoms): 137 to 251 s each on 16 vCPUs (AMD EPYC).", "PBEsol force constants in VASP (65 atoms): 256 s on 16 vCPUs (Intel Xeon)."]}